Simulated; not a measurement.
{"formula": "HfZrO4", "space_group": "I4_1md", "property": "elastic stiffness", "method": {"name": "r²SCAN, from the stresses under strains of about 1% with the atoms relaxed, at 0 K", "program": "dft", "known_error": "In our tests of r²SCAN on semiconductors and insulators without moments, the bulk modulus was typically 6% from the measured one (167 crystals), and the shear modulus 4%, mostly too high (57)."}, "notes": ["The constants are the independent ones, in Voigt's notation, with x along a and y in the plane of a and b.", "The first three moduli are a polycrystal's, as Hill's means of Reuss's and Voigt's bounds, and they give the sound speeds and the Debye temperature. The hydrostatic bulk modulus is a single crystal's, in the limit of zero pressure. The minimum conductivity is Cahill's estimate of what vibrations alone would carry in the same solid fully disordered, at high temperature, and isn't the crystal's.", "An elastically stable crystal can still have unstable vibrations.", "The values leave out spin–orbit coupling.", "The remaining notes are on the crystal's structure and ground state.", "The gap in r²SCAN is typically 20 to 30% too narrow, by our tests."], "values": {"bulk_modulus_GPa": 220, "shear_modulus_GPa": 103, "young_modulus_GPa": 268, "poisson_ratio": 0.3, "elastically_stable": true, "elastic_constants_GPa": {"C11": 442, "C12": 22.4, "C13": 152, "C33": 476, "C44": 104, "C66": 39.8}, "density_g_per_cm3": 7.27, "hydrostatic_bulk_modulus_GPa": 216, "bulk_modulus_bounds_GPa": [216, 224], "shear_modulus_bounds_GPa": [88.1, 119], "universal_anisotropy_index": 1.8, "bulk_over_shear_modulus": 2.13, "young_moduli_along_x_y_z_GPa": [392, 392, 377], "linear_compressibilities_along_x_y_z_per_TPa": [1.85, 1.85, 0.92], "longitudinal_sound_speed_km_per_s": 7.02, "transverse_sound_speed_km_per_s": 3.77, "mean_sound_speed_km_per_s": 4.21, "debye_temperature_K": 537, "minimum_lattice_thermal_conductivity_W_per_m_K": 1.5}, "structure": {"cell": {"a": 6.863, "c": 6.478}, "sites": [["Hf", "4a", 0, 0, 0], ["Zr", "4a", 0, 0, 0.5], ["O", "8b", 0, 0.1942, 0.7518], ["O", "8b", 0, 0.195, 0.2479]], "relaxed_in": "r²SCAN", "starting_structure": "a calculated one from the Alexandria database"}, "ground_state": {"method": "r²SCAN", "program": "dft", "energy_above_hull_meV_per_atom": 52, "magnetic_order": "none"}, "notes_on_the_results": {"notes": ["The remaining notes are on the crystal's structure and ground state.", "Another structure of this formula, one from the Materials Project in space group I4_1md too but with its atoms arranged differently, lies 14 meV per atom below the crystal."]}, "run_times": {"this_property": ["r²SCAN relaxation in a fixed cell for the elastic constants, 2 runs (12 atoms, 5×5×5 k-mesh, 5 steps): 19 to 20 s each on 16 vCPUs (AMD EPYC).", "r²SCAN relaxation in a fixed cell for the elastic constants, 3 runs (12 atoms, 5×5×5 k-mesh): from 19 s (3 steps) to 41 s (5 steps) on 4 vCPUs (AMD EPYC), summing to 97 s.", "Together these used 17 vCPU-minutes."]}}